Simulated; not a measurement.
{"formula": "In3GaAs4", "space_group": "P-43m", "property": "electronic permittivity and Born charges", "method": {"name": "HSE06 perturbation theory, with the ions held, on the structure from r²SCAN+rVV10", "program": "dft", "known_error": "In our tests of HSE06 on 19 crystals without moments, the electronic permittivity was typically 2% from the measured one, and at worst 35% too low."}, "notes": ["The indices and the reflectance, at normal incidence, hold well below the gap and above the vibrations, and the polarisability is by Clausius and Mossotti's relation.", "Tensors have x along a and y in the plane of a and b, and a Born tensor is that of the atom at its site's listed position, with a row for each direction of the field.", "The structure's stability wasn't tested in HSE06."], "caution": "Some of these results are doubtful; see the notes after them.", "values": {"electronic_permittivity": 11.7, "refractive_index": 3.42, "principal_refractive_indices": [3.416, 3.416, 3.416], "birefringence": 0.0, "reflectance_below_the_gap": 0.299, "electronic_polarisability_Å3_per_formula_unit": 39.7, "electronic_permittivity_tensor": [[11.7, 0, 0], [0, 11.7, 0], [0, 0, 11.7]], "born_charges_e": [{"site": "In", "mean": 2.5, "tensor": [[2.24, 0, 0], [0, 2.63, 0], [0, 0, 2.63]]}, {"site": "Ga", "mean": 2.42}, {"site": "As", "mean": -2.48, "tensor": [[-2.48, -0.12, -0.12], [-0.12, -2.48, -0.12], [-0.12, -0.12, -2.48]]}]}, "structure": {"cell": {"a": 5.973}, "sites": [["In", "3c", 0, 0.5, 0.5], ["Ga", "1a", 0, 0, 0], ["As", "4e", 0.2395, 0.2395, 0.2395]], "relaxed_in": "r²SCAN+rVV10", "starting_structure": "an ordered model of a disordered alloy, made by putting other elements into a structure from the Materials Project or the Crystallography Open Database and relaxing it with the learned potential PET-OMat"}, "ground_state": {"method": "r²SCAN+rVV10", "program": "dft", "energy_above_hull_meV_per_atom": 15, "magnetic_order": "none"}, "notes_on_the_results": {"notes": ["Where the gap without exact exchange is narrow or closed, as it is here, HSE06's electronic permittivity can be far off.", "The remaining notes are on the crystal's structure and ground state.", "In r²SCAN+rVV10, a gap as narrow as this crystal's is often half the real one, or less."]}, "run_times": {"this_property": ["HSE06 single point (8 atoms, 54 k-points): 12 s on 16 vCPUs (AMD EPYC).", "HSE06 DFPT permittivity and Born charges with their ground state (8 atoms, 54 k-points, 1,600-point non-uniform k-mesh for the field's response in a reduced basis, 2×2×2 k-mesh for the exact exchange in that response): 12 min on 32 vCPUs (AMD EPYC).", "Together these used 6.7 vCPU-hours."]}}